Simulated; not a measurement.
{"material": "amorphous SiO₂/largely crystalline HfO₂ with an oxide layer of 50% Ag and 50% Tl", "family": "dipole layers between amorphous silica and largely crystalline hafnia", "design": {"dopant": "Ag", "codopant": "Tl", "share": 50}, "added_cations_1e14_per_cm2": {"Ag": 3.63, "Tl": 3.63}, "method": "Learned potentials made this structure. NEP89 quenched the two films, and PET-MAD relaxed them, and then, with every mass set to 25 u, melted the middle of the stack at 5000 K, held it at 3200 K for 4.5 ps, cooled it to 1400 K in 9 ps and then to 100 K, and relaxed it. r²SCAN at 500 eV (PAW, Γ point, dipole correction) then relaxed it for up to 12 steps, towards 0.12 eV/Å. Atoms tagged 0 stayed where the potentials put them, and those tagged 2 moved as one body. The undoped stacks' and crystalline oxides' values were calculated beforehand in the DFT code, with the same PAW files. A threshold shift is the vacuum step of a blank, which is the same stack with a layer of HfO₂, less this stack's.", "check_against_measurements": "This method missed its check: for six elements, differences between mean shifts were 0.32 V off, where 0.25 was allowed and predicting no change gives 0.44. That supports a large change's direction, and not its size. The other quantities are unchecked. No measured shift was compared for Ag. No measured shift was compared for Tl.", "limits": "There is no silicon channel, gate metal or fixed charge, and the layer was put at the interface by hand. The potentials have no explicit long-range electrostatics. PET-MAD's energies favour large dipoles more than r²SCAN's do, so it probably exaggerates differences between layers. The slab's free faces can set its gap. The melt's height is fixed by an assumed volume for each oxide, which the added thickness mostly repeats.", "note": "This is one small glass. Its step scatters from glass to glass by 0.6 to 1.2 V, depending on the layer, so only the mean of many is a prediction. A state's shares are as the DFT code divides it among the atoms, and another division would give other shares.", "zero_of_the_shifts": "The blank only adds HfO₂ to HfO₂, which should shift nothing, yet its vacuum step lies 0.26 ± 0.05 V from that of the stack with no layer, for an unknown cause. So the zero of these shifts is unsure by about that much, and those from the blank were mostly more negative than the measured ones.", "threshold_shift_of_all_cells_V": {"mean": -0.949, "standard_error": 0.081, "cells": 123, "mean_from_the_stack_with_no_layer": -0.672}, "r2SCAN": {"vacuum_step_hafnia_less_silica_eV": -0.408, "slab_gap_eV": 2.315, "highest_filled_state_shares": {"O": 0.54, "Si": 0.02, "Hf": 0.01, "Ag": 0.37, "Tl": 0.07}, "lowest_empty_state_shares": {"O": 0.35, "Si": 0.02, "Hf": 0.03, "Ag": 0.55, "Tl": 0.05}, "threshold_shift_V": -1.232, "largest_force_left_eV_per_angstrom": 0.086, "dopants": {"Ag": {"effective_coordination_number": 2.33, "oxygen_bond_angstrom": 2.2, "share_of_its_oxygens_on_Si": 0.67, "share_of_its_oxygens_on_Hf": 0.33}, "Tl": {"effective_coordination_number": 4.13, "oxygen_bond_angstrom": 2.699, "share_of_its_oxygens_on_Si": 0.53, "share_of_its_oxygens_on_Hf": 0.53}}, "Si_O_Si_bridges": 45, "oxygens_on_one_Si": 6, "O_O_bonds": 0}, "HSE06_on_that_structure": {"vacuum_step_hafnia_less_silica_eV": -0.48, "slab_gap_eV": 3.201}, "structure_from_the_learned_potentials": {"cell_angstrom": [10.5, 10.5, 29.0], "elements": "O O Si O Si O Si O O O O Si O Si O O Si O O O O O O Si O O O O Si O O O Si Si Si O O Si O O Si O Si O O Si Si O O Si O Si Si O Si Si O O O O O O O O O O O Si O O Si Si O O Hf Hf O O O Hf Hf O O O O Hf Hf O Hf O Hf Hf O O O O O O O Hf Hf O O O O O O O O O Hf Hf O O O Hf Hf O O Hf O Hf O O O O Hf O Hf Hf O Hf Hf O O O O O Hf O Hf O O O Ag Tl O O Ag Ag Ag Tl O O Tl Tl", "tags": "000011001110110101010000001100001000010110110011101011110100011001001010111221221112122122212111212211112111122112121222212221112221122212121221111111111111", "positions_angstrom": [[2.664, 7.051, 7.699], [5.564, 3.476, 8.17], [6.219, 0.589, 7.2], [2.446, 10.055, 9.11], [4.159, 4.325, 12.029], [0.012, 6.717, 12.524], [6.163, 3.412, 6.67], [1.375, 8.033, 5.666], [6.177, 10.465, 13.304], [6.592, 6.612, 10.254], [9.786, 9.267, 12.517], [8.824, 4.387, 7.488], [4.63, 5.891, 11.953], [6.502, 4.021, 14.143], [7.292, 1.156, 8.312], [2.465, 4.154, 12.221], [5.41, 6.345, 6.176], [4.013, 7.266, 9.944], [6.736, 7.254, 5.867], [0.318, 10.465, 10.349], [0.376, 8.959, 7.918], [8.032, 5.595, 8.168], [9.531, 3.603, 8.728], [0.558, 3.048, 8.75], [3.46, 4.846, 8.749], [6.916, 9.828, 6.466], [5.021, 3.734, 13.298], [5.859, 0.544, 10.628], [0.179, 8.973, 6.319], [4.008, 6.889, 5.482], [3.392, 2.081, 8.77], [5.607, 4.732, 5.852], [1.012, 4.138, 11.386], [7.649, 8.38, 6.658], [3.836, 6.4, 8.626], [9.908, 4.815, 6.347], [5.872, 1.86, 6.203], [9.609, 10.447, 11.463], [5.21, 6.528, 7.775], [1.05, 8.018, 10.295], [8.73, 2.737, 12.092], [7.77, 8.082, 8.268], [5.227, 7.098, 11.012], [9.165, 6.897, 10.194], [9.162, 8.438, 6.02], [3.307, 0.58, 8.148], [7.864, 6.798, 9.248], [9.548, 1.348, 12.319], [0.898, 5.462, 10.479], [0.934, 4.253, 6.242], [10.035, 3.814, 12.064], [4.21, 3.451, 9.034], [7.288, 1.038, 10.0], [3.802, 0.05, 12.302], [1.007, 9.344, 9.372], [5.321, 10.169, 11.96], [0.987, 2.714, 5.62], [4.51, 3.514, 10.655], [1.383, 4.032, 7.771], [1.86, 5.415, 5.608], [4.829, 0.07, 7.896], [1.169, 2.928, 10.256], [8.305, 10.366, 10.488], [2.594, 0.757, 6.693], [7.766, 3.491, 6.688], [6.856, 5.589, 14.162], [0.278, 0.039, 5.813], [2.464, 6.873, 6.079], [5.475, 8.524, 11.692], [0.528, 1.597, 8.002], [0.116, 6.838, 10.924], [1.073, 1.298, 6.472], [0.48, 6.946, 16.003], [7.643, 6.992, 19.657], [8.743, 5.205, 19.347], [2.537, 8.716, 23.097], [1.066, 8.719, 21.704], [4.946, 6.938, 19.848], [9.037, 8.727, 21.496], [2.539, 1.714, 23.096], [8.81, 8.706, 19.369], [7.655, 10.423, 19.616], [7.355, 5.306, 17.766], [1.391, 10.467, 23.518], [10.194, 10.478, 19.869], [2.538, 5.212, 23.094], [10.455, 3.465, 21.981], [4.846, 5.374, 17.727], [7.792, 5.218, 23.081], [3.836, 6.965, 23.467], [5.201, 6.966, 21.991], [3.608, 1.747, 19.345], [3.835, 10.465, 23.472], [4.931, 8.713, 17.894], [2.442, 6.935, 19.468], [2.152, 1.734, 17.847], [9.038, 1.716, 21.499], [6.261, 3.458, 15.662], [1.07, 5.215, 21.698], [5.199, 10.466, 21.994], [3.558, 5.199, 19.323], [7.66, 3.447, 19.402], [4.963, 10.488, 19.837], [2.136, 5.095, 17.718], [3.783, 8.72, 21.511], [10.178, 6.998, 19.733], [2.445, 10.482, 19.685], [4.931, 1.622, 17.803], [7.411, 8.665, 17.675], [6.313, 8.717, 21.698], [5.202, 3.465, 21.991], [0.961, 3.428, 18.321], [10.162, 3.437, 19.882], [6.315, 1.714, 21.704], [7.394, 1.609, 17.736], [10.456, 6.966, 21.98], [3.508, 8.698, 19.352], [9.088, 6.97, 23.449], [6.645, 10.464, 23.516], [7.79, 8.718, 23.083], [9.041, 5.218, 21.496], [6.201, 6.972, 18.243], [1.391, 3.466, 23.518], [9.086, 10.469, 23.459], [3.787, 1.713, 21.51], [4.962, 3.488, 19.642], [0.984, 0.006, 18.3], [10.191, 1.724, 17.906], [7.793, 1.715, 23.087], [10.453, 10.469, 21.984], [3.835, 3.462, 23.467], [6.194, 10.452, 18.223], [8.762, 1.71, 19.332], [6.315, 5.218, 21.697], [6.646, 3.47, 23.512], [1.394, 6.964, 23.512], [2.11, 8.8, 17.806], [9.086, 3.468, 23.452], [0.902, 7.017, 17.986], [3.787, 5.212, 21.511], [6.266, 3.4, 17.8], [1.069, 1.717, 21.702], [6.647, 6.968, 23.511], [2.415, 3.475, 19.707], [7.89, 9.217, 13.515], [4.342, 0.981, 14.614], [7.714, 3.218, 13.274], [10.142, 8.878, 17.873], [8.927, 7.896, 15.971], [2.415, 1.229, 11.261], [8.579, 6.354, 13.319], [3.56, 5.662, 15.626], [10.144, 5.088, 17.92], [7.839, 2.436, 10.726], [1.28, 8.445, 13.822], [10.095, 4.828, 15.342]]}, "structure_after_r2SCAN": {"cell_angstrom": [10.5, 10.5, 29.0], "elements": "O O Si O Si O Si O O O O Si O Si O O Si O O O O O O Si O O O O Si O O O Si Si Si O O Si O O Si O Si O O Si Si O O Si O Si Si O Si Si O O O O O O O O O O O Si O O Si Si O O Hf Hf O O O Hf Hf O O O O Hf Hf O Hf O Hf Hf O O O O O O O Hf Hf O O O O O O O O O Hf Hf O O O Hf Hf O O Hf O Hf O O O O Hf O Hf Hf O Hf Hf O O O O O Hf O Hf O O O Ag Tl O O Ag Ag Ag Tl O O Tl Tl", "tags": "000011001110110101010000001100001000010110110011101011110100011001001010111221221112122122212111212211112111122112121222212221112221122212121221111111111111", "positions_angstrom": [[2.664, 7.051, 7.699], [5.564, 3.476, 8.17], [6.219, 0.589, 7.2], [2.446, 10.055, 9.11], [4.154, 4.367, 11.957], [0.103, 6.669, 12.446], [6.163, 3.412, 6.67], [1.375, 8.033, 5.666], [6.141, 10.528, 13.289], [6.618, 6.608, 10.249], [9.743, 9.236, 12.486], [8.824, 4.387, 7.488], [4.611, 5.929, 11.894], [6.568, 4.081, 13.871], [7.292, 1.156, 8.312], [2.479, 4.214, 12.152], [5.41, 6.345, 6.176], [4.045, 7.309, 9.912], [6.736, 7.254, 5.867], [0.293, 10.449, 10.327], [0.376, 8.959, 7.918], [8.032, 5.595, 8.168], [9.531, 3.603, 8.728], [0.558, 3.048, 8.75], [3.46, 4.846, 8.749], [6.916, 9.828, 6.466], [5.035, 3.771, 13.184], [5.857, 0.556, 10.622], [0.179, 8.973, 6.319], [4.008, 6.889, 5.482], [3.392, 2.081, 8.77], [5.607, 4.732, 5.852], [1.059, 4.163, 11.288], [7.649, 8.38, 6.658], [3.836, 6.4, 8.626], [9.908, 4.815, 6.347], [5.872, 1.86, 6.203], [9.583, 10.419, 11.434], [5.21, 6.528, 7.775], [1.094, 8.018, 10.268], [8.791, 2.749, 11.922], [7.77, 8.082, 8.268], [5.255, 7.134, 10.983], [9.2, 6.898, 10.156], [9.162, 8.438, 6.02], [3.307, 0.58, 8.148], [7.88, 6.799, 9.24], [9.543, 1.345, 12.25], [0.938, 5.461, 10.347], [0.934, 4.253, 6.242], [10.074, 3.816, 11.893], [4.21, 3.451, 9.034], [7.286, 1.006, 9.975], [3.754, -0.054, 12.198], [1.012, 9.35, 9.362], [5.303, 10.176, 11.951], [0.987, 2.714, 5.62], [4.531, 3.517, 10.629], [1.383, 4.032, 7.771], [1.86, 5.415, 5.608], [4.829, 0.07, 7.896], [1.233, 2.914, 10.216], [8.281, 10.319, 10.464], [2.594, 0.757, 6.693], [7.766, 3.491, 6.688], [6.786, 5.676, 13.91], [0.278, 0.039, 5.813], [2.464, 6.873, 6.079], [5.538, 8.531, 11.694], [0.528, 1.597, 8.002], [0.163, 6.821, 10.851], [1.073, 1.298, 6.472], [1.121, 6.95, 15.364], [8.272, 6.946, 18.983], [9.365, 5.152, 18.68], [3.16, 8.666, 22.409], [1.689, 8.669, 21.015], [5.566, 6.922, 19.177], [9.66, 8.677, 20.808], [3.162, 1.664, 22.408], [9.434, 8.662, 18.699], [8.276, 10.368, 18.947], [7.957, 5.216, 17.138], [2.014, 10.417, 22.829], [10.813, 10.43, 19.18], [3.161, 5.162, 22.406], [11.078, 3.415, 21.293], [5.452, 5.361, 17.115], [8.414, 5.167, 22.393], [4.459, 6.914, 22.778], [5.824, 6.916, 21.303], [4.187, 1.67, 18.68], [4.458, 10.415, 22.784], [5.543, 8.641, 17.181], [3.06, 6.907, 18.812], [2.761, 1.679, 17.151], [9.661, 1.666, 20.811], [6.493, 3.361, 15.292], [1.692, 5.164, 21.01], [5.822, 10.416, 21.305], [4.147, 5.17, 18.65], [8.294, 3.398, 18.826], [5.575, 10.397, 19.156], [2.731, 5.081, 17.067], [4.406, 8.67, 20.822], [10.803, 6.958, 19.055], [3.046, 10.428, 18.999], [5.503, 1.505, 17.157], [8.031, 8.624, 17.02], [6.936, 8.667, 21.009], [5.825, 3.415, 21.302], [1.579, 3.389, 17.628], [10.798, 3.388, 19.186], [6.938, 1.664, 21.016], [7.978, 1.586, 17.122], [11.079, 6.916, 21.291], [4.14, 8.658, 18.664], [9.711, 6.919, 22.761], [7.268, 10.414, 22.827], [8.413, 8.667, 22.394], [9.664, 5.168, 20.808], [6.825, 6.914, 17.588], [2.014, 3.416, 22.829], [9.709, 10.419, 22.771], [4.41, 1.663, 20.822], [5.562, 3.422, 18.998], [1.59, -0.051, 17.61], [10.798, 1.673, 17.214], [8.416, 1.665, 22.398], [11.076, 10.419, 21.296], [4.458, 3.412, 22.778], [6.822, 10.391, 17.559], [9.386, 1.661, 18.658], [6.938, 5.167, 21.008], [7.269, 3.42, 22.824], [2.016, 6.913, 22.824], [2.739, 8.75, 17.117], [9.709, 3.418, 22.764], [1.54, 6.936, 17.344], [4.41, 5.162, 20.822], [6.833, 3.368, 17.306], [1.692, 1.667, 21.013], [7.27, 6.918, 22.822], [3.029, 3.416, 19.006], [7.866, 9.337, 13.53], [4.41, 1.365, 14.62], [7.76, 3.36, 12.989], [10.752, 8.844, 17.188], [9.537, 7.957, 15.346], [2.413, 1.231, 11.289], [8.614, 6.408, 13.208], [4.366, 6.444, 15.035], [10.75, 5.055, 17.239], [7.894, 2.41, 10.588], [1.574, 8.605, 13.466], [10.853, 4.855, 14.692]]}, "run_times": ["melt and quench of 2 cells with the learned potential PET-MAD, 64 runs (156 atoms): 1,989 to 6,281 s each on 4 vCPUs (AMD EPYC, Intel Xeon).", "r²SCAN relaxation, 124 runs (156 atoms): 122 to 889 s each on 16 vCPUs (AMD EPYC, Intel Xeon).", "HSE06 single point, 4 runs (156 atoms): 450 to 810 s each on 16 vCPUs (AMD EPYC, Intel Xeon)."]}